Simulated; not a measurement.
{"formula": "Rh3Te8", "space_group": "R-3", "property": "electric field gradients and quadrupole couplings", "method": {"name": "r²SCAN+rVV10", "program": "dft", "known_error": "In our tests on 74 crystals, 83 quadrupole couplings of various elements lay typically 10% from the measured ones, and within 25% four times in five, though small ones can be far off."}, "notes": ["The gradients are for atoms at rest. Vzz is the tensor's principal value of largest size. A site's number counts its element's sites in the structure's order.", "Spin–orbit coupling is left out, which can move the gradients at and beside Te. In our tests it moved some heavy elements' by next to nothing, and Bi's in Bi₂Se₃ by over half."], "caution": "Some of these results are doubtful; see the notes after them.", "values": {"sites": {"Rh": {"Vzz_1e21_V_per_m2": -4.22, "asymmetry": 0.77, "Vzz_axis": "at 49° to its shortest bond (to Te)"}, "Te1": {"Vzz_1e21_V_per_m2": 24.0, "asymmetry": 0.0}, "Te2": {"Vzz_1e21_V_per_m2": 36.7, "asymmetry": 0.84}}}, "structure": {"cell": {"a": 9.197, "c": 11.039}, "sites": [["Rh", "9d", 0.5, 0, 0.5], ["Te", "6c", 0, 0, 0.131], ["Te", "18f", -0.0009, 0.2509, 0.3773]], "relaxed_in": "r²SCAN+rVV10", "starting_structure": "a calculated one from the Materials Project"}, "ground_state": {"method": "r²SCAN+rVV10", "program": "dft", "energy_above_hull_meV_per_atom": 0, "magnetic_order": "none"}, "notes_on_the_results": {"notes": ["By Löwdin's projections, Rh's d orbitals hold 8.38 electrons, and dxy + dx²−y² − (dxz + dyz)/2 − dz² is −0.09, with z along the axis of Vzz. These counts move charge from anions to cations, so they compare only between sites with like neighbours, and to about 0.03 electron. A positive imbalance makes Vzz more positive, but uneven p orbitals, which aren't counted, often outweigh it.", "At Te1 and Te2, a coarser mesh of k-points may change the gradient by up to a quarter, or by 0.04 × 10²¹ V/m² where it is small.", "Where the asymmetry is near 1, Vzz's sign and axis say little."]}, "run_times": {"this_property": ["r²SCAN+rVV10 single point with electric field gradients, 2 runs (11 atoms): 15 s (432 k-points) and 20 s (686 k-points) on 16 vCPUs (AMD EPYC).", "r²SCAN+rVV10 single point (11 atoms, 432 k-points): 19 s on 16 vCPUs (AMD EPYC).", "Together these used 14 vCPU-minutes."]}}